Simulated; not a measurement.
{"material": "A free film of tetragonal (P4₂/nmc) HfO2 with (110) faces, 6 layers of cations thick, at its crystal's own lattice, with 2 × (O added as a peroxide) on each face of the cell", "series": ["A free film of tetragonal (P4₂/nmc) HfO2 with (110) faces, 6 layers of cations thick, at its crystal's own lattice, with both faces ended alike. What changes is the ending.", "A free film of HfO2 with faces that come from the fluorite cube's {100}, 6 layers of cations thick, at its crystal's own lattice, with 2 × (O added as a peroxide) on each face of the cell. What changes is the phase and its face.", "A free film of tetragonal (P4₂/nmc) HfO2 with (110) faces, 6 layers of cations thick, at its crystal's own lattice, with n × (O added as a peroxide) on each face of the cell. What changes is the number n.", "A free film of a compound in the phase tetragonal (P4₂/nmc) with (110) faces, 6 layers of cations thick, at its crystal's own lattice, with 2 × (O added as a peroxide) on each face of the cell. What changes is the compound."], "method": "Plane-wave PAW DFT in VASP 6.6.1, with static nuclei and a 600 eV cutoff, on a neutral periodic film of Hf12O28 with 14 Å of vacuum and a dipole correction. It was cut from the crystal's r²SCAN+rVV10 structure (indexed on a cell of 3.565, 3.565 and 5.157 Å at 90.0°, 90.0° and 90.0°), with a face of 5.042 × 5.157 Å at 90.0°. Energies are on a 2×2 k-mesh that is shifted off Γ. Levels are on a 2×2 one with Γ, which can miss a band's edge, and so are HSE06's energies, as differences from r²SCAN+rVV10's. One-shot HSE06 is HSE06's energy and levels on r²SCAN+rVV10's orbitals, without self-consistency. There is no vibrational energy, substrate or electrode. The learned potential PET-MAD, with an electrostatic term of ours, relaxed 486 arrangements of a face on 1 cut of the crystal, with the inside held, and then 31 whole films. It also relaxed 4 starts made from the forms that like films take at another thickness or strain, in a smaller cell or in a like compound. With steps from PET-MAD, r²SCAN+rVV10 relaxed 2 structures, and this is the lowest that keeps the phase. The others ended -0.55 eV from it. No larger cell was searched, and no other phase unless this film or a like one fell into it. Every atom was free, with no symmetry. The other functionals' values are single points on that structure and on its crystal's. By our own marks, a film keeps its phase if at most a twentieth of its middle layers' bonds break, as few are new, and as vectors they lie within 0.3 Å of the crystal's on average, and keep 40% of the differences between their lengths. A bond that moves by over 1.2 Å counts as broken.", "known_errors": ["We have no measured energy for this sort of ending.", "The crystals' ionisation energies in HSE06, one-shot or self-consistent, against 9 from photoemission on oxides and GaN: 7% off on average (our mark is 10%), and 3 are too large in size; the changes between them are 71% off (mark 50%), and 24 of 27 go the right way. This missed our marks.", "A search with twice the effort, from another seed, found a lower form, by over 0.02 J/m², in 3 of 34 films with an ending or moved ions that keep their phase. The largest gain was 0.09 J/m², or 8% of their mean surface energy.", "The records give the forms so found, but a film with no such start may have missed as much.", "In PBEsol, Quantum ESPRESSO's energies for each area differ from VASP's by 1.1% on average, in 82 of our bare films.", "On average over the 348 of our bare HfO2 films that had both, one-shot HSE06 differs from self-consistent HSE06 by 0.3% in the energy for each area, +0.05 eV (+0.6%) in the ionisation energy and +0.13 eV (+2.5%) in the gap.", "Another code, our DFT code, with its own PAW files, puts the polar, antipolar and tetragonal crystals' r²SCAN+rVV10 energies over the monoclinic's within 2.1 meV per cation of VASP's, and within 3.5%."], "doubts": ["Some of these results are doubtful; see the notes after them."], "thickness_at_the_crystal's_density_nm": 1.51, "r²SCAN+rVV10_phase": "Of the 48 bonds that its middle has as cut, it has broken 0, and it has made 0 new. As vectors they lie 0.01 Å from the crystal's, and have 100% of the differences between their lengths. The coordination there is 6.8. So it keeps its phase. It is only metastable, as another film that was found lies 0.55 eV a cell (46 meV per cation) lower in r²SCAN+rVV10, at the same lattice. Of the 48 bonds that that one's middle has as cut, it has broken 6, and it has made 0 new. As vectors they lie 0.73 Å from the crystal's, and have -39% of the differences between their lengths. The coordination there is 6.6. So it has left its phase, as it was cut. Of the compound's crystals that we calculated, each turned and strained to fit, the nearest to its middle is monoclinic (P2₁/c), with the atoms a root-mean-square 0.19 Å off, and the next is non-polar orthorhombic (Pbcn), at 0.33 Å. That is no close fit.", "energies": {"about": "The film's energy over that of its crystal and the gases, for the area of its two faces, so it's their mean. The cell takes up 2 O2, as free molecules at 0 K.", "surface_energy_J_per_m2": {"r²SCAN+rVV10": 2.017, "r²SCAN": 1.918, "PBEsol": 1.681, "LDA": 1.554, "one-shot HSE06": 2.024, "HSE06": 2.013, "spread_as_percent_of_the_main_value": 23}, "the_compound's_usual_phase": "monoclinic (P2₁/c)", "the_film's_energy_over_that_phase's_crystal_and_the_gases_meV_per_cation": {"r²SCAN+rVV10": 673.3, "r²SCAN": 666.2, "PBEsol": 589.6, "LDA": 534.8, "one-shot HSE06": 702.9, "HSE06": 699.2}, "its_own_crystal's_part_of_that_meV_per_cation": {"r²SCAN+rVV10": 127.8, "r²SCAN": 147.5, "PBEsol": 134.8, "LDA": 114.6, "one-shot HSE06": 155.5, "HSE06": 154.7}, "coverage": "7.69 × (O added as a peroxide) per nm²", "energy_of_the_change_from_the_bare_film_eV": {"for": "each (O added as a peroxide)", "r²SCAN+rVV10": -0.218, "r²SCAN": -0.067, "PBEsol": -0.197, "LDA": -0.568, "one-shot HSE06": 0.128, "HSE06": 0.123, "methods_agree_on_the_sign": "no"}}, "r²SCAN+rVV10_stress": {"about": "The film's stress beyond its crystal's, as the mean of its two faces. It's positive where a face would shrink, and x is along the cell's first axis.", "surface_stress_N_per_m": {"xx": 8.24, "yy": 8.94, "xy": 0.01}}, "levels_eV": {"the_top's_vacuum_over_the_bottom's": {"r²SCAN+rVV10": -0.01, "r²SCAN": -0.01, "PBEsol": -0.01, "LDA": -0.01, "HSE06": -0.01}, "about_the_edges": "Against the vacuum beside each face. The film's own edges are its last filled and first empty levels, wherever in the film they lie. The crystal's edges are those of the bulk, placed by the mean potential at the middle layers' cations, so they leave out surface states and confinement.", "the_film's_own_edges": {"r²SCAN+rVV10": {"top": {"ionisation_energy": 7.19, "electron_affinity": 3.73}, "bottom": {"ionisation_energy": 7.2, "electron_affinity": 3.73}, "gap": 3.47}, "one-shot HSE06": {"top": {"ionisation_energy": 8.1, "electron_affinity": 3.08}, "bottom": {"ionisation_energy": 8.11, "electron_affinity": 3.09}, "gap": 5.01}, "HSE06": {"top": {"ionisation_energy": 8.07, "electron_affinity": 3.14}, "bottom": {"ionisation_energy": 8.08, "electron_affinity": 3.15}, "gap": 4.93}}, "the_crystal's_edges": {"r²SCAN+rVV10": {"top": {"ionisation_energy": 8.49, "electron_affinity": 3.32}, "bottom": {"ionisation_energy": 8.49, "electron_affinity": 3.32}, "gap": 5.17}, "one-shot HSE06": {"top": {"ionisation_energy": 9.2, "electron_affinity": 2.85}, "bottom": {"ionisation_energy": 9.2, "electron_affinity": 2.86}, "gap": 6.34}, "HSE06": {"top": {"ionisation_energy": 9.23, "electron_affinity": 2.99}, "bottom": {"ionisation_energy": 9.23, "electron_affinity": 2.99}, "gap": 6.24}}, "change_in_the_crystal's_ionisation_energy_from_the_bare_film_as_the_faces'_mean": {"r²SCAN+rVV10": 0.19, "one-shot HSE06": 0.19, "HSE06": 0.19, "methods_agree_on_the_sign": "yes"}, "a_triplet's_energy_over_this_state_in_r²SCAN+rVV10": "about 3.1. "}, "r²SCAN+rVV10_structure": {"about": "Coordinations are Hoppe's effective ones, with their weighted bond lengths. An anion's charge is Bader's, with its hydrogens'. A face's anions are those down to 1.2 Å under its outer layer of cations.", "space_group_within_0.05_A": "Pcca", "its_cut_leaves_two_like_faces": true, "the_crystal": {"coordination": 6.8, "bond_A": 2.143, "bader_charge_e": 2.67, "anions": ["8 O on 4 cations at 2.21 Å, -1.33 e"]}, "layers_of_cations_from_the_top": {"coordination": [7.6, 6.6, 6.8, 6.8, 6.6, 7.6], "bond_A": [2.226, 2.137, 2.146, 2.146, 2.137, 2.226], "bader_charge_e": [2.67, 2.67, 2.67, 2.67, 2.67, 2.67]}, "spacings_between_them_A": [2.503, 2.523, 2.523, 2.523, 2.503], "their_changes_from_the_crystal's_percent": [-0.7, 0.1, 0.1, 0.1, -0.7], "each_face's_anions_and_any_foreign_ones_inside": {"top": ["4 O of a peroxide on 2 cations at 2.30 Å, -0.69 e"], "bottom": ["4 O of a peroxide on 2 cations at 2.30 Å, -0.69 e"]}, "cell_A": [[5.042, 0.0, 0.0], [0.0, 5.157, 0.0], [0.0, 0.0, 28.5]], "fractional_positions": {"O": "0.3970 0.1059 0.7542; 0.1020 0.6059 0.7542; 0.8970 0.3986 0.7542; 0.6020 0.8987 0.7542; 0.2396 0.2943 0.6772; 0.7594 0.7099 0.6772; 0.2594 0.7943 0.6772; 0.7396 0.2100 0.6772; 0.7475 0.8006 0.5884; 0.2519 0.2033 0.5884; 0.2474 0.7032 0.5884; 0.7520 0.3006 0.5883; 0.7498 0.7032 0.5000; 0.2498 0.8006 0.5000; 0.2498 0.3006 0.5000; 0.7498 0.2033 0.5000; 0.7520 0.8006 0.4117; 0.2476 0.2033 0.4116; 0.2520 0.7033 0.4116; 0.7476 0.3006 0.4116; 0.7399 0.7101 0.3228; 0.2596 0.2945 0.3228; 0.2399 0.7945 0.3228; 0.7597 0.2101 0.3228; 0.8973 0.8987 0.2458; 0.6022 0.3988 0.2458; 0.1022 0.1060 0.2458; 0.3972 0.6060 0.2458", "Hf": "0.4995 0.5022 0.7206; 0.9995 0.0022 0.7206; 0.4996 0.0020 0.6328; 0.9995 0.5021 0.6328; 0.9997 0.0019 0.5443; 0.4997 0.5019 0.5443; 0.4997 0.0020 0.4557; 0.9998 0.5020 0.4557; 0.9996 0.0021 0.3672; 0.4998 0.5021 0.3672; 0.9998 0.5024 0.2794; 0.4997 0.0023 0.2794"}}, "notes_on_the_results": {"doubts": ["Any faces with which it leaves its phase are passed over, so its faces needn't be those that it has at other thicknesses.", "No barrier towards the lower film was calculated, so this one may only rest on a shoulder on the way there.", "The bare film keeps this phase only while its symmetry is held, and the ending's energy counts from that held film."]}, "run_times": ["a crystal's r²SCAN+rVV10 relaxation in VASP, with steps from PET-MAD, 6 runs (12 atoms): 264 to 519 s each on 8 vCPUs (AMD EPYC).", "a search of the faces with the learned potential PET-MAD, 5 runs (36 to 40 atoms): 190 to 581 s each on 16 vCPUs (AMD EPYC, Intel Xeon).", "a film's r²SCAN+rVV10 relaxation in VASP, with steps from PET-MAD, 16 runs (36 to 40 atoms): 452 to 2,230 s each on 16 vCPUs (AMD EPYC, Intel Xeon).", "relaxations with the learned potential PET-MAD, 5 runs (36 to 40 atoms): 37 to 121 s each on 8 vCPUs (AMD EPYC, Intel Xeon).", "a film's single points in VASP, in r²SCAN+rVV10, r²SCAN, PBEsol and the LDA, with Bader's charges by critic2, 2 runs (36 to 40 atoms): 520 to 549 s each on 16 vCPUs (AMD EPYC).", "a film's r²SCAN+rVV10 single point in VASP, as a triplet (40 atoms): 1,020 s on 16 vCPUs (AMD EPYC).", "a film's one-shot HSE06 single point in VASP, after one in r²SCAN+rVV10, 2 runs (36 to 40 atoms): 326 to 351 s each on 16 vCPUs (AMD EPYC).", "a film's HSE06 single point in VASP, after one in r²SCAN+rVV10, 2 runs (36 to 40 atoms): 1,329 to 1,631 s each on 32 vCPUs (AMD EPYC, Intel Xeon).", "a crystal's single points in VASP, in r²SCAN+rVV10, r²SCAN, PBEsol and the LDA, with Bader's charges by critic2, 2 runs (12 atoms): 212 to 288 s each on 8 vCPUs (AMD EPYC).", "a crystal's one-shot HSE06 single point in VASP, after one in r²SCAN+rVV10, 3 runs (12 atoms): 132 to 157 s each on 8 vCPUs (AMD EPYC).", "a crystal's HSE06 single point in VASP, after one in r²SCAN+rVV10 (12 atoms): 391 s on 16 vCPUs (Intel Xeon).", "a crystal's HSE06 single point in VASP, after one in r²SCAN+rVV10, 2 runs (12 atoms): 583 to 947 s each on 32 vCPUs (AMD EPYC).", "a crystal's r²SCAN+rVV10 relaxation in VASP, with steps from PET-MAD, 3 runs (12 to 24 atoms): 415 to 482 s each on 16 vCPUs (AMD EPYC).", "a crystal's single points in VASP, in r²SCAN+rVV10, r²SCAN, PBEsol and the LDA, with Bader's charges by critic2 (12 atoms): 176 s on 16 vCPUs (AMD EPYC).", "a molecule's r²SCAN+rVV10 relaxation in VASP, with steps from PET-MAD, and its single points in the other functionals (2 atoms): 832 s on 16 vCPUs (AMD EPYC)."]}